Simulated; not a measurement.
{"formula": "Li2CoO3", "space_group": "C2/m", "property": "magnetocrystalline anisotropy and orbital moments", "method": {"name": "r²SCAN with spin–orbit coupling, by second variation with a local stand-in for r²SCAN's exchange–correlation kernel in the spins' response", "program": "dft", "known_error": "Our tests hardly cover such a crystal, and so don't give its error."}, "notes": ["These values belong to the calculated collinear order, which may well not be the real one, and another order would have others.", "Orbital moments are means over a site's atoms, within atomic spheres, in second variation, and positive where parallel to the atom's spin.", "The finest k-mesh has 1,440 points, with 64 empty bands and a smearing of 0.05 eV.", "The anisotropy is for 0 K, and includes the dipolar energy. We haven't tested the orbital moments against measurements.", "An element's sites are numbered as they come in the structure.", "The remaining notes are on the crystal's structure and ground state.", "In our tests on oxides, the gap in r²SCAN with a U missed measured ones by 0.5 eV on average, and was about as often too wide as too narrow.", "r²SCAN+U can choose the wrong magnetic order, or give one to a crystal that really has none."], "caution": "Some of these results are doubtful; see the notes after them.", "structure": {"cell": {"a": 4.884, "b": 8.361, "c": 4.971, "beta": 109.84}, "sites": [["Li", "2a", 0, 0, 0], ["Li", "2d", 0, 0.5, 0.5], ["Li", "4g", 0, 0.3397, 0], ["Co", "4h", 0, 0.1706, 0.5], ["O", "4i", 0.2176, 0, 0.7239], ["O", "8j", 0.2496, 0.1811, 0.2766]], "relaxed_in": "r²SCAN+U (U = 2.3 eV on Co)", "starting_structure": "a calculated one from the Materials Project"}, "values": {"anisotropy_constant_MJ_per_m3": 0.78, "anisotropy_energy_meV_per_magnetic_atom": 0.23, "easy_axis": "[1 0 −0.85]", "hard_axis": "[0.95 0 1]", "direction_is_clear_of_the_known_error": null, "orbital_moments_μB": {"spins along [1 0 −0.85]": {"Co": -0.007, "O2": 0.005}, "spins along b": {"Co": 0.045, "O2": 0.001}}}, "ground_state": {"method": "r²SCAN+U", "program": "dft", "energy_above_hull_meV_per_atom": 0, "magnetic_order": "antiferromagnetic"}, "notes_on_the_results": {"notes": ["In the calculated order, spins are opposed in all of the Co–Co pairs at 2.78 Å and in all at 2.85 Å. The real crystal's pattern can be another.", "These values may be far off, even in sign, since it is an insulator whose Co has 3 of one spin's d orbitals, and 2 of the other's, over 80% full.", "Spin–orbit coupling is added to the collinear state by second variation. In r²SCAN the spin moments within atomic spheres are Co ±0.79, O2 ±0.11 μB. This calculation leaves out the U, so its moments and gap differ from the ground state's. Without spin–orbit coupling, and on a rough k-mesh, the gap is about 0.5 eV.", "The easiest direction comes out as [1 0 −0.85]. Spins along b cost 0.231 meV per magnetic atom more, and along [0.95 0 1], the hardest, 0.314. The barrier between the first two is K = 0.78 MJ/m³, to within about 0.01 from the k-points and their smearing. In our tests on insulators semilocal functionals have missed by as much as this K, so which direction is easiest is in some doubt.", "In meV per magnetic atom, the energy along b less that along [1 0 −0.85] is made of +0.238 from spin–orbit coupling in second variation and −0.007 from the dipolar fields of every atom's moment, an anion's too (without a sample's shape). Half the change in each element's spin–orbit energy is Li +0.000, Co +0.215, O +0.006. That splits what two elements cause together equally between them, and would add up to the first part if second order were exact.", "The DFT code's own check of how the spins respond is poor here, so second variation may be far off a self-consistent result."]}, "run_times": {"this_property": ["r²SCAN single point with force-theorem magnetic anisotropy (12 atoms, 100 k-points, spin-polarised): 74 s on 4 vCPUs (Intel Xeon).", "r²SCAN single point with force-theorem magnetic anisotropy, 2 runs (12 atoms, 180 k-points, spin-polarised): 52 s and 2.5 min (1,440-point k-mesh for the non-self-consistent bands) on 16 vCPUs (Intel Xeon).", "pymatgen, Ewald sums of magnetic dipoles: 2 s on 4 vCPUs (Intel Xeon).", "Together these used 59 vCPU-minutes."]}}